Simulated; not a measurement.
{"material": "HfO2 with Y on 3.12% of the cation sites and P on 3.12% of the cation sites, stress-free", "series": ["HfO2 with 1 Y on cation sites and 1 X on cation sites, in a cell of 32 formula units, stress-free: the element X changes", "Fluorite oxides with 1 Y on cation sites and 1 P on cation sites, in a cell of 32 formula units, stress-free: the host changes", "HfO2 with 1 X on cation sites and 1 P on cation sites, in a cell of 32 formula units, stress-free: the element X changes", "HfO2 with n Y on cation sites and n P on cation sites, in a cell of 32 formula units, stress-free: the number n changes"], "method": "Plane-wave PAW DFT in our DFT code, with static nuclei, in a neutral periodic cell of 32 formula units, Hf30YPO64. Structures were searched with the learned potential PET-MAD, which also proposed the steps, and relaxed on r²SCAN+rVV10's forces at the k-point (¼, ¼, ¼). Values in r²SCAN, PBEsol and LDA are each relaxed again in that functional, on its own lattice, and HSE06's are single points on the r²SCAN+rVV10 structures. Energies, gaps and charges are taken on four k-points that include Γ, after a search for lower electronic states, which also tries spin in the main method, and in the others if the gap is narrow. A gap is between the last filled and the first empty level there, a defect's included. The smooth cutoff is centred at 570 eV, or 510 eV in HSE06. The cell's edges are free and its angles held, but for the monoclinic phase's own. The polar phase's long axis is a, its polar and spacer layers alternate along b, and its polar axis is c. Space groups are those of the pure oxides. Each phase was tested for a plateau by relaxing its atoms further, towards 0.001 eV/Å, and then its cell if they moved, and any fall of over 0.5 meV per formula unit was kept. The cations are in one fixed quasi-random arrangement. Coordinations are Hoppe's effective ones, with their weighted bond lengths. The search for the tetragonal phase leans against forms in which Hf and Zr lose their eighth bond, and of two searches for a sevenfold phase, one that keeps it whole is preferred to one that half collapses. Two cells' levels are lined up by the mean electrostatic potential at their O atoms. There is no vibrational, surface or interface energy.", "known_errors": ["The checks against measurements give mean differences, for r²SCAN+rVV10 unless another method is named. Our marks were set beforehand. A value's is in brackets, and changes between compositions or stresses have to be within 50% of their size, with 80% going the right way.", "The polar phase's lattice constants, against measured ones of HfO2 with Ce, Y or Zr and of ZrO2: 0.6% off on 16 values (mark 1%). This met our marks.", "The HSE06 gap, against a film of Hf0.5Zr0.5O2: 6% too high on 1 value (mark 10%). This met our marks.", "The tetragonal phase's energy over the monoclinic's at 0 K, against the heats of that change in hot HfO2 and ZrO2: 28% too high on 2 values (mark 30%); the change is 98% off. This missed our marks.", "Whether the dopants with which one lab found a high remanent polarisation (Y, La, Sr, Ba, Nd, Sm and Er) favour polar over monoclinic HfO2, at 6.25%, more than those with a low one (Al, Ga, In, Mg, Co and Ni): 42 of 42 pairs go the right way. This met our marks. The order within either group wasn't tested.", "Which way HfO2's phases move with more Y, Sr, Ba, Mg or Ce, against experiment: 5 of 6 go the right way. This met our marks. The wrong one is Mg's.", "Other dopants weren't checked, nor the effects of vacancies or strain.", "VASP's r²SCAN+rVV10 differs by 6% on 23 energies (of 36 meV per formula unit on average).", "In undoped crystals, on 33 energies (of 47 meV per formula unit on average), the differences from the RPA are 6% for r²SCAN+rVV10, 33% for r²SCAN, 13% for PBEsol, 35% for LDA and 50% for HSE06.", "A doped cell's stress-free phases are searched twice, the second time harder. So a lower form may remain.", "Another quasi-random arrangement of the dopants changed 84 energies between phases by 24% on average, and 28 meV per formula unit at most."], "doubts": ["Some of these results are doubtful; see the notes after them."], "energy_over_the_polar_phase_meV_per_formula_unit": {"monoclinic (P2₁/c)": {"r²SCAN+rVV10": -36.4, "r²SCAN": -56.1, "PBEsol": -54.5, "LDA": -40.9, "HSE06": -68.5, "methods_agree_on_the_sign": "yes"}, "antipolar orthorhombic (Pbca)": {"r²SCAN+rVV10": -1.9, "r²SCAN": 0.7, "PBEsol": -1.1, "LDA": -1.8, "HSE06": 2.5, "methods_agree_on_the_sign": "too close to tell"}, "tetragonal (P4₂/nmc)": {"r²SCAN+rVV10": -11.3, "r²SCAN": -9.2, "PBEsol": -10.8, "LDA": -20.4, "HSE06": -12.7, "methods_agree_on_the_sign": "yes"}, "non-polar orthorhombic (Pbcn)": {"r²SCAN+rVV10": 66.3, "r²SCAN": 26.9, "PBEsol": 62.4, "HSE06": 7.3, "methods_agree_on_the_sign": "yes among these, but there is no value in LDA"}}, "lowest_of_these": {"r²SCAN+rVV10": "monoclinic", "r²SCAN": "monoclinic", "PBEsol": "monoclinic", "LDA": "monoclinic", "HSE06": "monoclinic"}, "r²SCAN+rVV10_over_the_polar_phase_in_two_other_quasi_random_arrangements_searched_once_meV_per_formula_unit": [{"monoclinic": -38.4, "antipolar": 11.1, "tetragonal": -6.9, "Pbcn": 60.5}, {"monoclinic": -47.1, "antipolar": -2.3, "tetragonal": -11.8, "Pbcn": 68.0}], "changes": {"from": "HfO2, stress-free", "the monoclinic (P2₁/c) phase's energy over the polar phase's, in meV per formula unit": {"r²SCAN+rVV10": 7.8, "r²SCAN": 5.6, "PBEsol": 6.3, "LDA": 8.7, "HSE06": 0.8, "methods_agree_on_the_sign": "too close to tell"}, "the antipolar orthorhombic (Pbca) phase's energy over the polar phase's, in meV per formula unit": {"r²SCAN+rVV10": 17.9, "r²SCAN": 16.7, "PBEsol": 15.6, "LDA": 16.8, "HSE06": 15.9, "methods_agree_on_the_sign": "yes"}, "the tetragonal (P4₂/nmc) phase's energy over the polar phase's, in meV per formula unit": {"r²SCAN+rVV10": -92.6, "r²SCAN": -91.9, "PBEsol": -86.1, "LDA": -88.7, "HSE06": -89.9, "methods_agree_on_the_sign": "yes"}, "the non-polar orthorhombic (Pbcn) phase's energy over the polar phase's, in meV per formula unit": {"r²SCAN+rVV10": 0.4, "r²SCAN": 6.5, "PBEsol": -0.2, "HSE06": 11.4, "methods_agree_on_the_sign": "too close to tell among these, but there is no value in LDA"}, "the polar phase's gap, in eV": {"r²SCAN+rVV10": -0.25, "r²SCAN": -0.22, "PBEsol": -0.23, "LDA": -0.27, "HSE06": -0.25, "methods_agree_on_the_sign": "yes"}, "the polar phase's last filled and first empty levels, in eV": {"HSE06": [0.16, -0.1]}}, "phases": {"polar orthorhombic (Pca2₁)": {"search": "PET-MAD relaxed 51 starts, of which 51 kept this phase, and r²SCAN+rVV10 refined 2.", "r²SCAN+rVV10": {"a_b_c_A": [5.245, 5.026, 5.065], "volume_per_cation_site_A3": 33.38, "by_element": {"Y": {"coordination": 6.7, "bond_A": 2.262, "bader_charge_e": 2.25}, "Hf": {"coordination": 6.6, "bond_A": 2.125, "bader_charge_e": 2.73}, "P": {"coordination": 4.0, "bond_A": 1.57, "bader_charge_e": 3.83}, "O": {"coordination": 3.2, "bond_A": 2.09, "bader_charge_e": -1.38}}, "mean_anion_shifts_from_fluorite_A": {"tetragonal_along_a": 0.358, "polar_along_c": 0.258, "antipolar_along_c": 0.298}, "rms_shift_from_the_pure_phase_A": 0.18}, "r²SCAN": {"a_b_c_A": [5.264, 5.039, 5.081]}, "PBEsol": {"a_b_c_A": [5.242, 5.026, 5.063]}, "LDA": {"a_b_c_A": [5.193, 4.984, 5.018]}, "gap_eV": {"r²SCAN+rVV10": 4.73, "r²SCAN": 4.76, "PBEsol": 4.15, "LDA": 4.1, "HSE06": 5.89}}, "monoclinic (P2₁/c)": {"search": "PET-MAD relaxed 75 starts, of which 75 kept this phase, and r²SCAN+rVV10 refined 4.", "r²SCAN+rVV10": {"a_b_c_A": [5.337, 5.116, 5.157], "angles_deg": [90.0, 90.0, 99.1], "volume_per_cation_site_A3": 34.76, "by_element": {"Y": {"coordination": 6.7, "bond_A": 2.247, "bader_charge_e": 2.24}, "Hf": {"coordination": 6.5, "bond_A": 2.119, "bader_charge_e": 2.72}, "P": {"coordination": 4.0, "bond_A": 1.556, "bader_charge_e": 3.86}, "O": {"coordination": 3.2, "bond_A": 2.087, "bader_charge_e": -1.37}}}, "r²SCAN": {"a_b_c_A": [5.352, 5.131, 5.17], "angles_deg": [90.0, 90.0, 99.1]}, "PBEsol": {"a_b_c_A": [5.324, 5.114, 5.17], "angles_deg": [90.0, 90.0, 99.3]}, "LDA": {"a_b_c_A": [5.268, 5.066, 5.133], "angles_deg": [90.0, 90.0, 99.4]}, "gap_eV": {"r²SCAN+rVV10": 4.67, "r²SCAN": 4.7, "PBEsol": 4.05, "LDA": 3.98, "HSE06": 5.8}, "last_filled_and_first_empty_levels'_shifts_from_the_polar_phase_eV": {"HSE06": [0.02, -0.07]}}, "antipolar orthorhombic (Pbca)": {"search": "PET-MAD relaxed 51 starts, of which 51 kept this phase, and r²SCAN+rVV10 refined 2.", "r²SCAN+rVV10": {"a_b_c_A": [5.239, 4.998, 5.074], "volume_per_cation_site_A3": 33.22, "by_element": {"Y": {"coordination": 6.8, "bond_A": 2.255, "bader_charge_e": 2.25}, "Hf": {"coordination": 6.7, "bond_A": 2.129, "bader_charge_e": 2.73}, "P": {"coordination": 4.0, "bond_A": 1.562, "bader_charge_e": 3.82}, "O": {"coordination": 3.2, "bond_A": 2.093, "bader_charge_e": -1.37}}}, "r²SCAN": {"a_b_c_A": [5.251, 5.014, 5.09]}, "PBEsol": {"a_b_c_A": [5.237, 4.999, 5.072]}, "LDA": {"a_b_c_A": [5.193, 4.955, 5.026]}, "gap_eV": {"r²SCAN+rVV10": 4.55, "r²SCAN": 4.57, "PBEsol": 3.98, "LDA": 3.91, "HSE06": 5.72}, "last_filled_and_first_empty_levels'_shifts_from_the_polar_phase_eV": {"HSE06": [0.03, -0.14]}}, "tetragonal (P4₂/nmc)": {"search": "PET-MAD relaxed 59 starts, of which 59 kept this phase, and r²SCAN+rVV10 refined 5.", "r²SCAN+rVV10": {"a_b_c_A": [5.178, 5.062, 5.059], "volume_per_cation_site_A3": 33.15, "by_element": {"Y": {"coordination": 7.8, "bond_A": 2.31, "bader_charge_e": 2.26}, "Hf": {"coordination": 6.5, "bond_A": 2.127, "bader_charge_e": 2.74}, "P": {"coordination": 4.0, "bond_A": 1.561, "bader_charge_e": 3.87}, "O": {"coordination": 3.2, "bond_A": 2.096, "bader_charge_e": -1.38}}, "rms_shift_from_the_pure_phase_A": 0.24, "share_of_Hf_and_Zr_with_eight_bonds_of_those_that_vacancies_allow": 0.73}, "r²SCAN": {"a_b_c_A": [5.202, 5.079, 5.072]}, "PBEsol": {"a_b_c_A": [5.171, 5.063, 5.059]}, "LDA": {"a_b_c_A": [5.094, 5.019, 5.011]}, "gap_eV": {"r²SCAN+rVV10": 5.07, "r²SCAN": 5.0, "PBEsol": 4.48, "LDA": 4.43, "HSE06": 6.25}, "last_filled_and_first_empty_levels'_shifts_from_the_polar_phase_eV": {"HSE06": [-0.26, 0.11]}}, "non-polar orthorhombic (Pbcn)": {"search": "PET-MAD relaxed 75 starts, of which 75 kept this phase, and r²SCAN+rVV10 refined 5.", "r²SCAN+rVV10": {"a_b_c_A": [5.71, 4.915, 5.168], "volume_per_cation_site_A3": 36.26, "by_element": {"Y": {"coordination": 5.8, "bond_A": 2.221, "bader_charge_e": 2.26}, "Hf": {"coordination": 5.7, "bond_A": 2.076, "bader_charge_e": 2.73}, "P": {"coordination": 4.0, "bond_A": 1.583, "bader_charge_e": 3.83}, "O": {"coordination": 2.7, "bond_A": 2.044, "bader_charge_e": -1.38}}}, "r²SCAN": {"a_b_c_A": [5.762, 4.906, 5.195]}, "PBEsol": {"a_b_c_A": [5.723, 4.911, 5.168]}, "gap_eV": {"r²SCAN+rVV10": 5.08, "r²SCAN": 5.02, "PBEsol": 4.45, "HSE06": 6.21}, "last_filled_and_first_empty_levels'_shifts_from_the_polar_phase_eV": {"HSE06": [-0.36, -0.04]}}}, "r²SCAN+rVV10_structure_of_the_polar_phase": {"cell_A": [[10.491, 0.0, 0.0], [0.0, 10.052, 0.0], [0.0, 0.0, 10.13]], "fractional_positions": {"Y": "0.0125 0.0087 0.0033", "Hf": "0.0179 0.0099 0.4989; 0.9822 0.2429 0.2547; 0.9867 0.2440 0.7534; 0.0220 0.5248 0.0012; 0.0078 0.5164 0.5019; 0.9833 0.7464 0.2488; 0.9834 0.7447 0.7479; 0.2326 0.0152 0.2495; 0.2354 0.0027 0.7510; 0.2628 0.2438 0.9932; 0.2712 0.2290 0.5071; 0.2334 0.5085 0.7458; 0.2668 0.7413 0.9970; 0.2554 0.7384 0.4893; 0.5136 0.0113 0.9971; 0.5147 0.0004 0.4951; 0.4913 0.2439 0.2534; 0.4844 0.2398 0.7514; 0.5178 0.5133 0.9935; 0.5233 0.4982 0.5054; 0.4831 0.7460 0.2373; 0.4806 0.7412 0.7404; 0.7351 0.0130 0.2447; 0.7341 0.0115 0.7509; 0.7703 0.2488 0.0014; 0.7689 0.2410 0.5032; 0.7313 0.5142 0.2476; 0.7369 0.5110 0.7512; 0.7674 0.7438 0.9949; 0.7623 0.7479 0.5010", "P": "0.2314 0.4578 0.2885", "O": "0.1354 0.1656 0.1315; 0.1202 0.1523 0.3797; 0.1357 0.1424 0.6275; 0.1254 0.1549 0.8721; 0.0994 0.4445 0.2131; 0.1899 0.4076 0.4300; 0.0680 0.4095 0.6751; 0.1863 0.4189 0.9360; 0.1165 0.6792 0.1104; 0.0961 0.6575 0.3878; 0.1345 0.6426 0.6242; 0.1185 0.6443 0.8669; 0.0646 0.9255 0.2049; 0.1869 0.9170 0.4346; 0.0665 0.9106 0.6777; 0.1885 0.9090 0.9230; 0.3838 0.1240 0.1244; 0.3705 0.1016 0.3756; 0.3864 0.1018 0.6250; 0.3670 0.1081 0.8736; 0.3136 0.3574 0.2098; 0.4358 0.3350 0.4367; 0.3176 0.3376 0.6812; 0.4320 0.3433 0.9312; 0.3991 0.6269 0.1016; 0.3137 0.5818 0.3274; 0.3800 0.6023 0.6014; 0.3692 0.6062 0.8590; 0.3185 0.8537 0.1701; 0.4270 0.8272 0.4210; 0.3158 0.8371 0.6696; 0.4350 0.8472 0.9145; 0.6348 0.1500 0.1249; 0.6177 0.1428 0.3750; 0.6338 0.1435 0.6235; 0.6142 0.1468 0.8751; 0.5669 0.4105 0.1748; 0.6858 0.4052 0.4266; 0.5695 0.4094 0.6836; 0.6868 0.4142 0.9288; 0.6387 0.6487 0.1232; 0.5963 0.6344 0.3698; 0.6342 0.6415 0.6219; 0.6187 0.6496 0.8700; 0.5668 0.9138 0.1741; 0.6767 0.9060 0.4184; 0.5691 0.9068 0.6703; 0.6828 0.9151 0.9287; 0.8773 0.1179 0.1313; 0.8691 0.1108 0.3743; 0.8863 0.1074 0.6252; 0.8605 0.1180 0.8714; 0.8300 0.3536 0.1795; 0.9358 0.3446 0.4297; 0.8190 0.3435 0.6790; 0.9415 0.3451 0.9370; 0.8820 0.6070 0.1259; 0.8542 0.6128 0.3757; 0.8822 0.6089 0.6246; 0.8705 0.6014 0.8744; 0.8202 0.8491 0.1695; 0.9253 0.8481 0.4331; 0.8140 0.8424 0.6776; 0.9279 0.8346 0.9180"}}, "notes_on_the_results": {"doubts": ["Of the Hf and Zr that could have eight bonds in the tetragonal cell, fewer keep them in r²SCAN (47%) than in r²SCAN+rVV10 (73%). So that cell has distorted there, and part of the difference between the functionals is one of structure.", "In LDA, the Pbcn phase relaxed to a structure nearer to the tetragonal phase. It ended 0.20 Å rms from the pure tetragonal phase, with 0 atoms over 0.7 Å from its sites, and 10% of the way to the polar phase."]}, "run_times": ["one phase's search with PET-MAD, and its r²SCAN+rVV10 relaxations in our DFT code, 20 runs (96 atoms): 157 to 751 s each on 8 vCPUs (AMD EPYC, AMD EPYC 9755, Intel Xeon).", "tighter r²SCAN+rVV10 relaxations of the phases in our DFT code, 15 runs (96 atoms): 67 to 295 s each on 8 vCPUs (AMD EPYC 9755).", "r²SCAN+rVV10 single points in our DFT code, with a search for lower electronic states and Bader charges (96 atoms): 2,067 s on 8 vCPUs (AMD EPYC 9755).", "the phases, bands and saddle relaxed again in r²SCAN, in our DFT code, with steps from PET-MAD (96 atoms): 8,067 s on 8 vCPUs (AMD EPYC 9755).", "tighter r²SCAN relaxations of the phases in our DFT code (96 atoms): 320 s on 8 vCPUs (AMD EPYC 9755).", "r²SCAN single points in our DFT code, with a search for lower electronic states (96 atoms): 1,022 s on 8 vCPUs (AMD EPYC 9755).", "the phases, bands and saddle relaxed again in PBEsol, in our DFT code, with steps from PET-MAD (96 atoms): 4,105 s on 8 vCPUs (AMD EPYC 9755).", "tighter PBEsol relaxations of the phases in our DFT code (96 atoms): 310 s on 8 vCPUs (AMD EPYC 9755).", "PBEsol single points in our DFT code, with a search for lower electronic states (96 atoms): 255 s on 8 vCPUs (AMD EPYC 9755).", "the phases, bands and saddle relaxed again in LDA, in our DFT code, with steps from PET-MAD (96 atoms): 4,691 s on 8 vCPUs (AMD EPYC 9755).", "tighter LDA relaxations of the phases in our DFT code (96 atoms): 182 s on 8 vCPUs (AMD EPYC 9755).", "LDA single points in our DFT code, with a search for lower electronic states (96 atoms): 184 s on 8 vCPUs (AMD EPYC 9755).", "HSE06 single points in our DFT code, with a search for lower electronic states, 2 runs (96 atoms): 83 to 135 s each on one H100.", "r²SCAN+rVV10 single points in our DFT code, with a search for lower electronic states, 3 runs (96 atoms): 290 to 422 s each on 8 vCPUs (AMD EPYC 9755)."]}